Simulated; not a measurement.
{"formula": "Ag3AsS4", "space_group": "I-42m", "property": "lattice thermal conductivity", "of": {"temperature_K": 300}, "method": {"name": "the phonons' Boltzmann equation by relaxation times, with three-phonon and isotope scattering, and wave-like tunnelling between branches, on forces from r²SCAN", "program": "The DFT code and phono3py 4.13, with our own scripts for the force constants", "known_error": "In our tests near 300 K, some in PBEsol, crystals that were too anharmonic for this method or had imaginary modes came out at 0.3 to 4 times the measured value."}, "notes": ["The crystal is taken as perfectly ordered, and any mixing of its elements on one kind of site, as in a solid solution, would usually lower the conductivity, and greatly if their masses differ widely.", "An element's sites are numbered in the order in which the structure lists them.", "Wavevectors q are in the reciprocal axes of the conventional cell.", "The remaining notes are on the crystal's structure and ground state.", "r²SCAN puts Cu's and Ag's filled d levels too high, so such a compound's gap is typically 0.6 to 1.1 eV too narrow, and can close."], "caution": "Some of these results are doubtful; see the notes after them.", "structure": {"cell": {"a": 5.726, "c": 11.098}, "sites": [["Ag", "2a", 0, 0, 0], ["Ag", "4d", 0, 0.5, 0.25], ["As", "2b", 0, 0, 0.5], ["S", "8i", 0.222, 0.222, 0.3851]], "relaxed_in": "r²SCAN", "starting_structure": "a calculated one from the Open Quantum Materials Database"}, "values": {"conductivity_W_per_m_K": null}, "ground_state": {"method": "r²SCAN", "program": "dft", "energy_above_hull_meV_per_atom": 10, "magnetic_order": "none"}, "notes_on_the_results": {"notes": ["The conductivity isn't settled, since the fitted force constants give imaginary phonons, among them one of 5i cm⁻¹ at q = (1/6, 0, 0) (in the Brillouin zone of I-42m), moving the atoms mostly perpendicular to c, with 84% of its kinetic energy on Ag (64% on Ag2 and 20% on Ag1) and 14% on S, which may be the fit's error or a real instability.", "With the imaginary modes simply left out, phono3py gives 0.29 W/(m K) at 300 K, as a mean over directions, with principal values from 0.25 to 0.31. That is by relaxation times and tunnelling, and without four-phonon scattering. It may be far off, and counts as no value. In our test in DFT, five real crystals with modes of up to 110i cm⁻¹ came out at 0.3 to 1.9 times their measured conductivities.", "Its harmonic spectrum, by frozen waves, leaves it unsettled whether any mode is imaginary. The lowest came out at 7i cm⁻¹ at Γ.", "The remaining notes are on the crystal's structure and ground state.", "The crystal lies 10 meV per atom above another structure of this formula, a measured one (COD 1509825) in space group Pmn2_1."]}, "run_times": {"this_property": ["Drawing of randomly displaced supercells: 1 s on 4 vCPUs (Intel Xeon).", "r²SCAN single point, 54 runs: from 9 s (40 atoms, 9 k-points) to 23 s (40 atoms, 16 k-points) on 16 vCPUs (AMD EPYC), summing to 13 min.", "r²SCAN single point, 90 runs: from 11 s (24 atoms, 9 k-points) to 55 s (32 atoms, 12 k-points) on 4 vCPUs (AMD EPYC), summing to 42 min.", "r²SCAN DFPT permittivity and Born charges with their ground state (8 atoms, 200 k-points, further k-points of its own for the field's response): 38 s on 16 vCPUs (AMD EPYC).", "phono3py, harmonic phonons, after a fit of force constants to given forces (8 atoms, 1,210 q-points): 20 s on 16 vCPUs (Intel Xeon).", "phono3py, phonon Boltzmann transport by relaxation times with three-phonon scattering, after a fit of force constants to given forces (8 atoms, 1,210 q-points): 55 s on 16 vCPUs (AMD EPYC).", "Together these used 6.8 vCPU-hours."]}}